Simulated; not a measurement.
{"formula": "SrPt2GaSn", "space_group": "P2_1/m", "property": "optical response and colour of a metal", "method": {"name": "r²SCAN", "program": "dft", "known_error": "In our tests on 21 metals, its reflectance near 633 nm missed the measured one by 4 percentage points in the median, but by 19 to 28 in copper, TiN and AuAl₂, and in an earlier test by 38 in VN."}, "notes": ["The spectrum is that of independent particles, without local fields or spin–orbit coupling. The free electrons' damping isn't calculated, but taken as 0.1 eV. The transitions between bands are smeared by 0.1 eV, and their lifetimes, which would smooth peaks and dips, are left out.", "A reflectance is a flat surface's at normal incidence, and the colour is that of its mirror reflection in daylight. They and ε are means over polarisations. The film is free-standing and has that mean ε, and the sunlight is AM1.5G. The sphere is far smaller than the wavelength, and a value for a range is a mean over photon energy.", "The lowest plasmon is taken as the first energy at which ε₁ rises through zero with an ε₂ under 2, or under 5 if that zero is sharp. The strongest peak of energy loss can lie far higher. Over 8 eV ε₁ often grazes zero, so the plasmon can be many eV wide, and another zero could have counted. Its energy hasn't been tested against measurement."], "structure": {"cell": {"a": 4.683, "b": 4.583, "c": 10.118, "beta": 92.08}, "sites": [["Sr", "2e", 0.2349, 0.25, 0.256], ["Pt", "2e", 0.2711, 0.25, 0.6087], ["Pt", "2e", 0.8097, 0.25, 0.0031], ["Ga", "2e", 0.7619, 0.25, 0.5023], ["Sn", "2e", 0.2993, 0.25, 0.8726]], "relaxed_in": "r²SCAN", "starting_structure": "a calculated one from the Open Quantum Materials Database"}, "values": {"unscreened_plasma_energy_of_free_electrons_eV": 4.26, "least_unscreened_plasma_energy_over_polarisations_eV": 3.57, "polarisation_of_plasmon_and_onset": "in the direction in which the crystal conducts best", "lowest_plasmon_eV": 12.46, "interband_onset_eV": null, "reflectance_percent": {"450 nm": 51, "550 nm": 61, "633 nm": 66, "650 nm": 65}, "permittivity_at_633_nm": {"ε1": -9.9, "ε2": 17}, "interband_ε2": {"0.5 eV": 66, "0.75 eV": 52, "1 eV": 32, "1.25 eV": 26, "1.5 eV": 21, "2 eV": 15, "3 eV": 7.9, "5 eV": 5.6}, "plasmonic_quality_−ε1/ε2_at_633_nm": 0.6, "colour_CIELAB": {"L*": 83, "a*": 0, "b*": 10, "C*": 10}, "sunlight_absorbed_by_an_opaque_piece_percent": 36, "daylight_through_a_10_nm_film_percent": 32, "width_of_hyperbolic_range_eV": 0.0, "absorption_of_a_small_sphere_in_water_um2_per_um3": {"400 to 700 nm": 26, "700 to 1350 nm": 5.2}, "mean_interband_ε2_from_800_to_2500_nm": 38}, "ground_state": {"method": "r²SCAN", "program": "dft", "energy_above_hull_meV_per_atom": 24, "magnetic_order": "none"}, "notes_on_the_results": {"notes": ["The free electrons' plasma energy is 4.26 eV (4.8 along b, 4.3 at 11° from a and 3.6 at 13° from c). The plasmon is given for light polarised in the direction in which the crystal conducts best. That polarisation's ε₁ first rises through zero at 4.26 eV, but with an ε₂ of 4.8 that is too damped to count as a plasmon. With such a loss a zero counts only if its width is under a fifth of its energy, and this one's width is 2.21 eV. The lowest zero that is sharp, or has little loss, is the plasmon at 12.46 eV.", "For light polarised in the direction in which the crystal conducts best, the ε₂ of the transitions between bands is already over 1 at 0.3 eV, the lowest energy that is looked at, so no onset is given. A clear window, in which it stays under 1 just above the plasmon, is looked for only where the plasmon lies under 5 eV.", "At 633 nm, depending on the polarisation, the reflectance runs from 62 to 71%, a contrast of 9 points.", "The absorption of a small sphere of it in water has no strong, clear peak between 0.5 and 5 eV, but rises to 61 μm² per μm³ by 5 eV. The sphere's plasmon needs ε₁ near −3.5 and a small ε₂.", "From 3.55 eV to 7.79 eV, ε₁ is negative for one polarisation and positive for another. But to count as hyperbolic it has to be larger in size than ε₂ in both, and no such range is 0.05 eV wide. Within that stretch it comes nearest at 3.90 eV, where ε is −1.7 + 6.1i nearly perpendicular to the bc plane and 1.3 + 4.4i at 4° from c."]}, "run_times": {"this_property": ["r²SCAN single point with independent-particle optics (10 atoms, 288 k-points, 144-point k-mesh for the optics, 170 bands, k·p interpolation between the k-points): 56 s on 16 vCPUs (AMD EPYC)."]}}